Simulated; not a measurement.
{"formula": "LiBaMg2AlSi3O10F2", "space_group": "P1", "property": "band gap", "method": {"name": "HSE06, without phonons or spin–orbit coupling, but for the values that name the coupling", "program": "dft"}, "notes": ["HSE06's band edges were sought on its k-mesh, at points where the ground state's bands lie at or near their edges, and where its own levels pointed to a narrower gap. So a place that symmetry doesn't fix is usually taken from those bands, and is only rough.", "Coordinates of k are in the reciprocal axes of the conventional cell."], "values": {"band_gap_eV": 6.33, "gap_type": "indirect", "valence_top_at": "near k = (−0.29, 0.55, 0.16)", "conduction_bottom_at": "Γ", "least_direct_gap_eV": 6.36, "least_direct_gap_at": "Γ", "band_gap_with_spin_orbit_eV": 6.32}, "structure": {"cell": {"a": 5.245, "b": 5.255, "c": 10.095, "alpha": 95.49, "beta": 94.71, "gamma": 119.79}, "sites": [["Li", "1a", 0.0058, 0.0049, 0.0035], ["Ba", "1a", 0.5022, 0.496, 0.4747], ["Mg", "1a", 0.3467, 0.671, 0.9971], ["Mg", "1a", 0.6745, 0.3353, 0.9986], ["Al", "1a", 0.7678, 0.0913, 0.2641], ["Si", "1a", 0.104, 0.7593, 0.2734], ["Si", "1a", 0.2501, 0.9139, 0.7234], ["Si", "1a", 0.9179, 0.2508, 0.7232], ["O", "1a", 0.0599, 0.057, 0.6569], ["O", "1a", 0.0479, 0.6983, 0.1127], ["O", "1a", 0.0627, 0.5582, 0.6539], ["O", "1a", 0.3036, 0.9615, 0.8812], ["O", "1a", 0.4496, 0.8979, 0.3409], ["O", "1a", 0.5619, 0.06, 0.6561], ["O", "1a", 0.7038, 0.0351, 0.0947], ["O", "1a", 0.9185, 0.4613, 0.3417], ["O", "1a", 0.9723, 0.313, 0.881], ["O", "1a", 1.0126, 0.9928, 0.34], ["F", "1a", 0.3879, 0.3836, 0.1025], ["F", "1a", 0.6143, 0.6003, 0.882]], "relaxed_in": "r²SCAN", "starting_structure": "a calculated one from the Materials Project"}, "ground_state": {"method": "r²SCAN", "program": "dft", "energy_above_hull_meV_per_atom": 7, "band_gap_eV": 5.25, "magnetic_order": "none"}, "notes_on_the_results": {"notes": ["The gap with spin–orbit coupling is HSE06's, less the 0.01 eV that the coupling takes from the gap in r²SCAN on this structure."], "on_the_method": {"known_error": "In our tests on 19 crystals other than halides to which it gave over 6 eV, HSE06 missed the measured gap, mostly an edge of absorption, by 0.65 eV on average, and was usually too narrow."}}, "run_times": {"this_property": ["HSE06 single point with band energies (20 atoms, 30 k-points, bands at 7 k-points): 28 s on 16 vCPUs (Intel Xeon).", "r²SCAN+SOC single point with band energies (20 atoms, 60 k-points, with a search for the band edges over many further k-points): 2.1 min on 16 vCPUs (Intel Xeon).", "Together these used 42 vCPU-minutes.", "Of these, the runs added for a study of the band edges with spin–orbit coupling (methods run: r²SCAN+SOC) used 34 vCPU-minutes.", "A calculation may also rest on runs that weren't added for it."]}}